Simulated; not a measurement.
{"formula": "OsTe2", "space_group": "Pnnm", "property": "shifts of the vibrations at Γ with pressure", "method": {"name": "harmonic modes at Γ, from force constants by perturbation theory in r²SCAN, in cells with 2% less and more volume, with the shape and atoms relaxed", "program": "The DFT code, with our own scripts for the modes and their slopes", "known_error": "In our tests on 14 insulators without moments, half of 62 measured slopes, all under 10 cm⁻¹ per GPa, were met within 0.4, and nine in ten within 1.1."}, "notes": ["A Grüneisen parameter is −d ln ν/d ln V, and a slope is that times the frequency over the bulk modulus, both at zero pressure and 0 K.", "In our tests, two codes' Grüneisen parameters differed by up to 0.15 for lines above 170 cm⁻¹, and mostly by up to 0.4 for those from 90 to 150, and none under 90 was compared. For a line near 90 cm⁻¹ that pressure softens fast, they were −5.9 and −4.4.", "Polar modes are taken at their transverse frequencies.", "The values leave out spin–orbit coupling."], "caution": "The crystal's structure or ground state is in some doubt; see the notes after the results.", "values": {"highest_mode_slope_cm-1_per_GPa": 2.8, "highest_mode_gruneisen_parameter": 1.55, "least_gruneisen_parameter_of_modes_from_50_cm-1": 0.6, "modes": [{"frequency_cm-1": 97, "symmetry": "Au", "allowed_in": "neither Raman nor infrared", "gruneisen_parameter": 0.6, "slope_cm-1_per_GPa": 0.4, "kinetic_energy_and_motion": "Os 65%, Te 35%"}, {"frequency_cm-1": 120, "symmetry": "B2u", "allowed_in": "infrared", "gruneisen_parameter": 0.8, "slope_cm-1_per_GPa": 0.8, "kinetic_energy_and_motion": "Te 59%, Os 41%"}, {"frequency_cm-1": 147, "symmetry": "B3u", "allowed_in": "infrared", "gruneisen_parameter": 1.7, "slope_cm-1_per_GPa": 1.9, "kinetic_energy_and_motion": "Os 54%, Te 46%"}, {"frequency_cm-1": 151, "symmetry": "B2u", "allowed_in": "infrared", "gruneisen_parameter": 1.8, "slope_cm-1_per_GPa": 2.1, "kinetic_energy_and_motion": "Os 67%, Te 33%"}, {"frequency_cm-1": 155, "symmetry": "Ag", "allowed_in": "Raman", "gruneisen_parameter": 2.1, "slope_cm-1_per_GPa": 2.5, "kinetic_energy_and_motion": "Te 100%"}, {"frequency_cm-1": 156, "symmetry": "B2g", "allowed_in": "Raman", "gruneisen_parameter": 1.3, "slope_cm-1_per_GPa": 1.6, "kinetic_energy_and_motion": "Te 100%"}, {"frequency_cm-1": 159, "symmetry": "B3g", "allowed_in": "Raman", "gruneisen_parameter": 1.4, "slope_cm-1_per_GPa": 1.7, "kinetic_energy_and_motion": "Te 100%"}, {"frequency_cm-1": 164, "symmetry": "B3u", "allowed_in": "infrared", "gruneisen_parameter": 0.9, "slope_cm-1_per_GPa": 1.1, "kinetic_energy_and_motion": "Os 68%, Te 32%"}, {"frequency_cm-1": 188, "symmetry": "Ag", "allowed_in": "Raman", "gruneisen_parameter": 1.76, "slope_cm-1_per_GPa": 2.6, "kinetic_energy_and_motion": "Te 100%; stretches Os–Te"}, {"frequency_cm-1": 189, "symmetry": "B1g", "allowed_in": "Raman", "gruneisen_parameter": 1.81, "slope_cm-1_per_GPa": 2.6, "kinetic_energy_and_motion": "Te 100%"}, {"frequency_cm-1": 196, "symmetry": "B3u", "allowed_in": "infrared", "gruneisen_parameter": 2.4, "slope_cm-1_per_GPa": 3.6, "kinetic_energy_and_motion": "Te 65%, Os 35%; stretches Os–Te"}, {"frequency_cm-1": 196, "symmetry": "Au", "allowed_in": "neither Raman nor infrared", "gruneisen_parameter": 2.06, "slope_cm-1_per_GPa": 3.1, "kinetic_energy_and_motion": "Te 65%, Os 35%; stretches Os–Te"}, {"frequency_cm-1": 207, "symmetry": "B1u", "allowed_in": "infrared", "gruneisen_parameter": 1.77, "slope_cm-1_per_GPa": 2.8, "kinetic_energy_and_motion": "Os 57%, Te 43%; stretches Os–Te"}, {"frequency_cm-1": 208, "symmetry": "B2u", "allowed_in": "infrared", "gruneisen_parameter": 2.1, "slope_cm-1_per_GPa": 3.4, "kinetic_energy_and_motion": "Te 51%, Os 49%; stretches Os–Te"}, {"frequency_cm-1": 229, "symmetry": "B1g", "allowed_in": "Raman", "gruneisen_parameter": 1.55, "slope_cm-1_per_GPa": 2.8, "kinetic_energy_and_motion": "Te 100%; stretches Os–Te"}], "bulk_modulus_GPa": 129, "percent_change_of_axes_for_1_percent_of_volume": {"a": 0.41, "b": 0.29, "c": 0.3}}, "structure": {"cell": {"a": 5.32, "b": 6.436, "c": 4.072}, "sites": [["Os", "2a", 0, 0, 0], ["Te", "4g", 0.2224, 0.367, 0]], "relaxed_in": "r²SCAN", "starting_structure": "a calculated one from the Materials Cloud three-dimensional crystals database, as copied in the data set Massive Atomic Diversity"}, "ground_state": {"method": "r²SCAN", "program": "dft", "energy_above_hull_meV_per_atom": 0, "magnetic_order": "none"}, "notes_on_the_results": {"notes": ["A separate calculation of its harmonic spectrum, by frozen waves, found no imaginary mode at its own wavevectors.", "The remaining notes are on the crystal's structure and ground state.", "Without spin–orbit coupling, a narrow gap in r²SCAN of a compound of Sb, Te, Hg or Tl can be too wide as well as too narrow."]}, "run_times": {"this_property": ["r²SCAN relaxation in a fixed cell, 6 runs (6 atoms, 280 k-points): from 17 s (1 step) to 30 s (4 steps) on 4 vCPUs (AMD EPYC), summing to 2.5 min.", "r²SCAN DFPT Γ-point phonons with their ground state, 3 runs (6 atoms, 160 k-points): 26 to 32 s each on 16 vCPUs (Intel Xeon), summing to 84 s.", "Together these used 32 vCPU-minutes."]}}